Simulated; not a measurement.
{"material": "amorphous Ta₀.₈Zr₀.₂O₂.₄ on GaN", "family": "amorphous insulators on GaN and silicon carbide", "design": {"channel": "GaN", "host": "Ta", "guest": "Zr", "share": 0.2, "nitrogen": 0}, "what": "one periodic stack of amorphous Ta₀.₈Zr₀.₂O₂.₄ and GaN(0001), with two interfaces", "formula": "Ga120Ta24Zr6H18N120O81", "method": "Quenched from the melt with the learned potential PET-MAD, and partly relaxed in r²SCAN with the channel's inner planes held. The barriers use this stack's line-up, HSE06 edges for the channel, and dielectric-dependent PBE0 edges for the vibrating glass. The channel is two mirrored halves, whose backs are capped with hydrogen and face each other across a gap.", "check_against_measurements": {"summary": "Barriers for holes were compared with 18 photoemission values from three groups, mostly of simple oxides on GaN. A change of insulator within one group's values was 0.63 eV off, against 1.03 eV for predicting no change, but among the metal oxides alone it was hardly better than predicting no change. Barriers for electrons failed the same check (1.6 eV off, no better than no change), and oxynitrides, the interface's own dipole and the other properties are unchecked.", "properties": {"barrier for holes": {"bar": "missed, with an error in a change of 0.63 eV, where 0.5 was allowed and predicting no change gives 1.03", "least_change_taken_as_resolved": "0.65 eV"}}, "failed": {"barrier for electrons": "an error in a change of 1.63 eV, against a bar of 0.50 and 1.60 for predicting no change"}}, "known_limit": "Against 12 measured cases on GaN and SiC, ten of this method's conduction edges were within about 0.8 eV, as often high as low. MgO's was about 3 eV too low, and that of an oxide of Al and Ti 1.5 eV too high. So a change in the barrier for electrons between insulators was no better than predicting none.", "caveats": ["By our own rule, a cell is partly crystallised if its cations' strongest Bragg peak is over half a perfect crystal's. Glassy ones have 0.15 to 0.4 of it, and some lie between.", "The hybrid's gaps of these glasses can miss those of real films by about 2 eV either way. Silica's is 9.9 eV against a measured 8.9 (Afanas'ev and Stesmans, 2000), and MgO's barriers on GaN are 2.3 eV for holes and 0.1 for electrons, against a measured 1.2 and 2.8 (Supardan and colleagues, 2019)."], "against_photoemission": "This very pair wasn't compared. In the check's Ta₂O₅ on GaN, the insulator's conduction edge over the channel's valence edge is 0.78 eV above one group's measured value, and the barrier for holes is 0.44 eV above one group's measured value. This design may miss by another amount.", "quench_ps": 13.8, "partly_crystallised": false, "strongest_bragg_peak_of_the_cations": 0.204, "barriers_ev": {"electrons": 1.534, "holes": 0.874}, "r2scan_gap_at_one_k_point_ev": 2.199, "largest_force_left_ev_angstrom": 0.093, "structure_from_learned_potential": {"lattice_angstrom": [[9.567, 5.524, 0.0], [-9.567, 5.524, 0.0], [0.0, 0.0, 46.477]], "sites_fractional": [["Ga", 0.9994, 0.5025, 0.6064], ["Ga", 0.1585, 0.8337, 0.6038], ["Ga", 0.9903, 0.9963, 0.605], ["Ga", 0.1676, 0.335, 0.6056], ["Ga", 0.332, 0.6662, 0.6021], ["Ga", 0.3253, 0.1631, 0.6041], ["Ga", 0.4942, 0.4979, 0.6027], ["Ga", 0.6598, 0.8296, 0.6], ["Ga", 0.4902, 0.995, 0.6024], ["Ga", 0.6573, 0.3277, 0.6014], ["Ga", 0.8248, 0.6607, 0.6055], ["Ga", 0.8283, 0.1639, 0.6051], ["N", 0.1633, 0.6683, 0.5904], ["N", 0.3246, 0.9974, 0.5888], ["N", 0.1572, 0.1625, 0.5911], ["N", 0.3305, 0.5, 0.5888], ["N", 0.4948, 0.8324, 0.5884], ["N", 0.4905, 0.3291, 0.589], ["N", 0.664, 0.6632, 0.5894], ["N", 0.8289, 0.9995, 0.5894], ["N", 0.6614, 0.1621, 0.5903], ["N", 0.8302, 0.4975, 0.5913], ["N", 0.9892, 0.8286, 0.5909], ["N", 0.9969, 0.3336, 0.5924], ["Ga", 0.166, 0.667, 0.5483], ["Ga", 0.3319, 0.9997, 0.5476], ["Ga", 0.1654, 0.1661, 0.5487], ["Ga", 0.3329, 0.4997, 0.5475], ["Ga", 0.4988, 0.8332, 0.547], ["Ga", 0.498, 0.3324, 0.5475], ["Ga", 0.6669, 0.6656, 0.5476], ["Ga", 0.8339, 0.0008, 0.5478], ["Ga", 0.6664, 0.1656, 0.548], ["Ga", 0.8341, 0.5006, 0.5485], ["Ga", 0.9984, 0.8329, 0.5484], ["Ga", 0.0, 0.3337, 0.5492], ["N", 0.0, 0.5, 0.534], ["N", 0.1667, 0.8333, 0.534], ["N", 0.0, 0.0, 0.534], ["N", 0.1667, 0.3333, 0.534], ["N", 0.3333, 0.6667, 0.534], ["N", 0.3333, 0.1667, 0.534], ["N", 0.5, 0.5, 0.534], ["N", 0.6667, 0.8333, 0.534], ["N", 0.5, 0.0, 0.534], ["N", 0.6667, 0.3333, 0.534], ["N", 0.8333, 0.6667, 0.534], ["N", 0.8333, 0.1667, 0.534], ["Ga", 0.0, 0.5, 0.4919], ["Ga", 0.1667, 0.8333, 0.4919], ["Ga", 0.0, 0.0, 0.4919], ["Ga", 0.1667, 0.3333, 0.4919], ["Ga", 0.3333, 0.6667, 0.4919], ["Ga", 0.3333, 0.1667, 0.4919], ["Ga", 0.5, 0.5, 0.4919], ["Ga", 0.6667, 0.8333, 0.4919], ["Ga", 0.5, 0.0, 0.4919], ["Ga", 0.6667, 0.3333, 0.4919], ["Ga", 0.8333, 0.6667, 0.4919], ["Ga", 0.8333, 0.1667, 0.4919], ["N", 0.1667, 0.6667, 0.4782], ["N", 0.3333, 1.0, 0.4782], ["N", 0.1667, 0.1667, 0.4782], ["N", 0.3333, 0.5, 0.4782], ["N", 0.5, 0.8333, 0.4782], ["N", 0.5, 0.3333, 0.4782], ["N", 0.6667, 0.6667, 0.4782], ["N", 0.8333, 1.0, 0.4782], ["N", 0.6667, 0.1667, 0.4782], ["N", 0.8333, 0.5, 0.4782], ["N", 0.0, 0.8333, 0.4782], ["N", 1.0, 0.3333, 0.4782], ["Ga", 0.1667, 0.6667, 0.436], ["Ga", 0.3333, 1.0, 0.436], ["Ga", 0.1667, 0.1667, 0.436], ["Ga", 0.3333, 0.5, 0.436], ["Ga", 0.5, 0.8333, 0.436], ["Ga", 0.5, 0.3333, 0.436], ["Ga", 0.6667, 0.6667, 0.436], ["Ga", 0.8333, 1.0, 0.436], ["Ga", 0.6667, 0.1667, 0.436], ["Ga", 0.8333, 0.5, 0.436], ["Ga", 0.0, 0.8333, 0.436], ["Ga", 1.0, 0.3333, 0.436], ["N", 0.0, 0.5, 0.4223], ["N", 0.1667, 0.8333, 0.4223], ["N", 0.0, 0.0, 0.4223], ["N", 0.1667, 0.3333, 0.4223], ["N", 0.3333, 0.6667, 0.4223], ["N", 0.3333, 0.1667, 0.4223], ["N", 0.5, 0.5, 0.4223], ["N", 0.6667, 0.8333, 0.4223], ["N", 0.5, 0.0, 0.4223], ["N", 0.6667, 0.3333, 0.4223], ["N", 0.8333, 0.6667, 0.4223], ["N", 0.8333, 0.1667, 0.4223], ["Ga", 0.0, 0.5, 0.3802], ["Ga", 0.1667, 0.8333, 0.3802], ["Ga", 0.0, 0.0, 0.3802], ["Ga", 0.1667, 0.3333, 0.3802], ["Ga", 0.3333, 0.6667, 0.3802], ["Ga", 0.3333, 0.1667, 0.3802], ["Ga", 0.5, 0.5, 0.3802], ["Ga", 0.6667, 0.8333, 0.3802], ["Ga", 0.5, 0.0, 0.3802], ["Ga", 0.6667, 0.3333, 0.3802], ["Ga", 0.8333, 0.6667, 0.3802], ["Ga", 0.8333, 0.1667, 0.3802], ["N", 0.1667, 0.6667, 0.3664], ["N", 0.3333, 1.0, 0.3664], ["N", 0.1667, 0.1667, 0.3664], ["N", 0.3333, 0.5, 0.3664], ["N", 0.5, 0.8333, 0.3664], ["N", 0.5, 0.3333, 0.3664], ["N", 0.6667, 0.6667, 0.3664], ["N", 0.8333, 1.0, 0.3664], ["N", 0.6667, 0.1667, 0.3664], ["N", 0.8333, 0.5, 0.3664], ["N", 0.0, 0.8333, 0.3664], ["N", 1.0, 0.3333, 0.3664], ["H", 0.3333, 1.0, 0.3444], ["H", 0.1667, 0.1667, 0.3444], ["H", 0.3333, 0.5, 0.3444], ["H", 0.5, 0.8333, 0.3444], ["H", 0.6667, 0.6667, 0.3444], ["H", 0.6667, 0.1667, 0.3444], ["H", 0.8333, 0.5, 0.3444], ["H", 0.0, 0.8333, 0.3444], ["H", 1.0, 0.3333, 0.3444], ["Ga", 0.0012, 0.5027, 0.0008], ["Ga", 0.165, 0.8392, 0.9992], ["Ga", 0.003, 0.0066, 0.002], ["Ga", 0.1645, 0.3347, 0.0017], ["Ga", 0.3302, 0.6691, 0.9997], ["Ga", 0.3342, 0.1688, 0.0004], ["Ga", 0.5007, 0.5079, 0.999], ["Ga", 0.6642, 0.8385, 0.0002], ["Ga", 0.497, 0.9993, 0.0005], ["Ga", 0.6661, 0.3379, 0.0066], ["Ga", 0.8372, 0.6819, 0.9977], ["Ga", 0.8341, 0.1686, 0.0011], ["N", 0.165, 0.6727, 0.0138], ["N", 0.3333, 0.0022, 0.0144], ["N", 0.1714, 0.1721, 0.0148], ["N", 0.3323, 0.5026, 0.0137], ["N", 0.4956, 0.8338, 0.0146], ["N", 0.5002, 0.3399, 0.0138], ["N", 0.6686, 0.6726, 0.013], ["N", 0.833, 0.0022, 0.0146], ["N", 0.6658, 0.1692, 0.0134], ["N", 0.8332, 0.5085, 0.0121], ["N", 0.001, 0.8388, 0.0148], ["N", 0.9972, 0.335, 0.0153], ["Ga", 0.1675, 0.6685, 0.0556], ["Ga", 0.3328, 0.9995, 0.0558], ["Ga", 0.1674, 0.1672, 0.0564], ["Ga", 0.3335, 0.5007, 0.0556], ["Ga", 0.4991, 0.8327, 0.056], ["Ga", 0.4981, 0.3342, 0.0564], ["Ga", 0.6675, 0.6677, 0.0552], ["Ga", 0.8331, 0.9995, 0.0562], ["Ga", 0.6665, 0.1653, 0.0565], ["Ga", 0.8354, 0.5035, 0.0559], ["Ga", 0.0006, 0.8338, 0.056], ["Ga", 0.9999, 0.3335, 0.0565], ["N", 0.0, 0.5, 0.0697], ["N", 0.1667, 0.8333, 0.0697], ["N", 0.0, 0.0, 0.0697], ["N", 0.1667, 0.3333, 0.0697], ["N", 0.3333, 0.6667, 0.0697], ["N", 0.3333, 0.1667, 0.0697], ["N", 0.5, 0.5, 0.0697], ["N", 0.6667, 0.8333, 0.0697], ["N", 0.5, 0.0, 0.0697], ["N", 0.6667, 0.3333, 0.0697], ["N", 0.8333, 0.6667, 0.0697], ["N", 0.8333, 0.1667, 0.0697], ["Ga", 0.0, 0.5, 0.1118], ["Ga", 0.1667, 0.8333, 0.1118], ["Ga", 0.0, 0.0, 0.1118], ["Ga", 0.1667, 0.3333, 0.1118], ["Ga", 0.3333, 0.6667, 0.1118], ["Ga", 0.3333, 0.1667, 0.1118], ["Ga", 0.5, 0.5, 0.1118], ["Ga", 0.6667, 0.8333, 0.1118], ["Ga", 0.5, 0.0, 0.1118], ["Ga", 0.6667, 0.3333, 0.1118], ["Ga", 0.8333, 0.6667, 0.1118], ["Ga", 0.8333, 0.1667, 0.1118], ["N", 0.1667, 0.6667, 0.1255], ["N", 0.3333, 1.0, 0.1255], ["N", 0.1667, 0.1667, 0.1255], ["N", 0.3333, 0.5, 0.1255], ["N", 0.5, 0.8333, 0.1255], ["N", 0.5, 0.3333, 0.1255], ["N", 0.6667, 0.6667, 0.1255], ["N", 0.8333, 1.0, 0.1255], ["N", 0.6667, 0.1667, 0.1255], ["N", 0.8333, 0.5, 0.1255], ["N", 0.0, 0.8333, 0.1255], ["N", 1.0, 0.3333, 0.1255], ["Ga", 0.1667, 0.6667, 0.1676], ["Ga", 0.3333, 1.0, 0.1676], ["Ga", 0.1667, 0.1667, 0.1676], ["Ga", 0.3333, 0.5, 0.1676], ["Ga", 0.5, 0.8333, 0.1676], ["Ga", 0.5, 0.3333, 0.1676], ["Ga", 0.6667, 0.6667, 0.1676], ["Ga", 0.8333, 1.0, 0.1676], ["Ga", 0.6667, 0.1667, 0.1676], ["Ga", 0.8333, 0.5, 0.1676], ["Ga", 0.0, 0.8333, 0.1676], ["Ga", 1.0, 0.3333, 0.1676], ["N", 0.0, 0.5, 0.1814], ["N", 0.1667, 0.8333, 0.1814], ["N", 0.0, 0.0, 0.1814], ["N", 0.1667, 0.3333, 0.1814], ["N", 0.3333, 0.6667, 0.1814], ["N", 0.3333, 0.1667, 0.1814], ["N", 0.5, 0.5, 0.1814], ["N", 0.6667, 0.8333, 0.1814], ["N", 0.5, 0.0, 0.1814], ["N", 0.6667, 0.3333, 0.1814], ["N", 0.8333, 0.6667, 0.1814], ["N", 0.8333, 0.1667, 0.1814], ["Ga", 0.0, 0.5, 0.2235], ["Ga", 0.1667, 0.8333, 0.2235], ["Ga", 0.0, 0.0, 0.2235], ["Ga", 0.1667, 0.3333, 0.2235], ["Ga", 0.3333, 0.6667, 0.2235], ["Ga", 0.3333, 0.1667, 0.2235], ["Ga", 0.5, 0.5, 0.2235], ["Ga", 0.6667, 0.8333, 0.2235], ["Ga", 0.5, 0.0, 0.2235], ["Ga", 0.6667, 0.3333, 0.2235], ["Ga", 0.8333, 0.6667, 0.2235], ["Ga", 0.8333, 0.1667, 0.2235], ["N", 0.1667, 0.6667, 0.2373], ["N", 0.3333, 1.0, 0.2373], ["N", 0.1667, 0.1667, 0.2373], ["N", 0.3333, 0.5, 0.2373], ["N", 0.5, 0.8333, 0.2373], ["N", 0.5, 0.3333, 0.2373], ["N", 0.6667, 0.6667, 0.2373], ["N", 0.8333, 1.0, 0.2373], ["N", 0.6667, 0.1667, 0.2373], ["N", 0.8333, 0.5, 0.2373], ["N", 0.0, 0.8333, 0.2373], ["N", 1.0, 0.3333, 0.2373], ["H", 0.3333, 1.0, 0.2592], ["H", 0.1667, 0.1667, 0.2592], ["H", 0.3333, 0.5, 0.2592], ["H", 0.5, 0.8333, 0.2592], ["H", 0.6667, 0.6667, 0.2592], ["H", 0.6667, 0.1667, 0.2592], ["H", 0.8333, 0.5, 0.2592], ["H", 0.0, 0.8333, 0.2592], ["H", 1.0, 0.3333, 0.2592], ["O", 0.647, 0.9422, 0.6939], ["Ta", 0.549, 0.8871, 0.931], ["O", 0.3405, 0.818, 0.8568], ["O", 0.4751, 0.118, 0.6904], ["O", 0.3735, 0.8796, 0.9151], ["Ta", 0.3968, 0.8639, 0.7551], ["O", 0.9712, 0.7271, 0.7095], ["O", 0.7857, 0.3675, 0.8945], ["Zr", 0.8203, 0.0058, 0.8735], ["O", 0.8514, 0.5724, 0.7613], ["O", 0.0159, 0.6551, 0.8634], ["O", 0.1332, 0.8432, 0.644], ["Zr", 0.3514, 0.4585, 0.674], ["O", 0.6756, 0.9271, 0.751], ["Ta", 0.2333, 0.1423, 0.85], ["O", 0.6918, 0.0081, 0.9077], ["O", 0.8891, 0.7633, 0.8243], ["Ta", 0.0059, 0.7311, 0.7483], ["Ta", 0.0142, 0.887, 0.9361], ["O", 0.6647, 0.4392, 0.8005], ["O", 0.2194, 0.3591, 0.6428], ["O", 0.518, 0.5057, 0.6419], ["O", 0.1843, 0.9566, 0.8583], ["Ta", 0.1411, 0.1286, 0.7184], ["O", 0.1706, 0.4957, 0.8623], ["O", 0.2604, 0.816, 0.6872], ["Ta", 0.7421, 0.326, 0.8144], ["O", 0.9538, 0.0265, 0.9129], ["O", 0.1439, 0.9974, 0.6923], ["O", 0.44, 0.8723, 0.7948], ["O", 0.8358, 0.1546, 0.9615], ["Ta", 0.3291, 0.9976, 0.6654], ["O", 0.7651, 0.2002, 0.7279], ["Ta", 0.3724, 0.0447, 0.9347], ["O", 0.131, 0.3177, 0.9626], ["O", 0.4374, 0.7467, 0.7352], ["Zr", 0.8288, 0.108, 0.7592], ["O", 0.8704, 0.0064, 0.7932], ["O", 0.6382, 0.2357, 0.846], ["O", 0.4574, 0.5284, 0.877], ["Ta", 0.156, 0.5173, 0.9373], ["O", 0.0308, 0.5432, 0.6457], ["Ta", 0.1977, 0.6437, 0.6672], ["O", 0.9123, 0.4298, 0.8306], ["Zr", 0.1855, 0.8072, 0.8845], ["O", 0.3125, 0.1294, 0.6429], ["O", 0.416, 0.225, 0.8622], ["O", 0.8141, 0.1286, 0.6445], ["Ta", 0.9805, 0.9471, 0.8086], ["O", 0.3676, 0.1679, 0.962], ["O", 0.0127, 0.4943, 0.9623], ["O", 0.2012, 0.2657, 0.8725], ["O", 0.2536, 0.1536, 0.7509], ["O", 0.4084, 0.6252, 0.8278], ["O", 0.8769, 0.7492, 0.9599], ["Ta", 0.7646, 0.9597, 0.6633], ["O", 0.7268, 0.3898, 0.6938], ["O", 0.6687, 0.6629, 0.7443], ["Ta", 0.2638, 0.2738, 0.7825], ["O", 0.5121, 0.6468, 0.6935], ["O", 0.8118, 0.6419, 0.6485], ["O", 0.5274, 0.7218, 0.9152], ["O", 0.8958, 0.2069, 0.8647], ["O", 0.9669, 0.0925, 0.7304], ["Ta", 0.6318, 0.4951, 0.7638], ["Ta", 0.9824, 0.1786, 0.9392], ["O", 0.7086, 0.5138, 0.8622], ["O", 0.1338, 0.6194, 0.9091], ["O", 0.9963, 0.0314, 0.8453], ["O", 0.5121, 0.5275, 0.9603], ["O", 0.8084, 0.8438, 0.6926], ["O", 0.0232, 0.0389, 0.9626], ["O", 0.4886, 0.9945, 0.9607], ["Ta", 0.6226, 0.2273, 0.7165], ["O", 0.7587, 0.2068, 0.7885], ["Ta", 0.4643, 0.8122, 0.8319], ["O", 0.4402, 0.4352, 0.7713], ["Ta", 0.4757, 0.5319, 0.9208], ["O", 0.0065, 0.8736, 0.7688], ["O", 0.481, 0.0424, 0.7424], ["Ta", 0.6248, 0.7831, 0.7185], ["O", 0.9666, 0.7722, 0.9028], ["O", 0.335, 0.6604, 0.642], ["O", 0.0133, 0.3308, 0.9153], ["O", 0.1943, 0.7698, 0.7549], ["Ta", 0.3066, 0.4535, 0.8538], ["Ta", 0.8592, 0.6925, 0.8635], ["O", 0.6424, 0.8254, 0.6394], ["O", 0.44, 0.9654, 0.6407], ["Ta", 0.6441, 0.4588, 0.6648], ["O", 0.7833, 0.8027, 0.8748], ["O", 0.5898, 0.3336, 0.7443], ["O", 0.1609, 0.877, 0.9603], ["O", 0.1852, 0.0893, 0.8065], ["O", 0.1163, 0.29, 0.7753], ["O", 0.5619, 0.4247, 0.9107], ["O", 0.3098, 0.3319, 0.823], ["O", 0.2154, 0.529, 0.6921], ["O", 0.642, 0.9182, 0.8465], ["O", 0.5123, 0.1668, 0.9105], ["Zr", 0.9631, 0.4036, 0.873], ["Zr", 0.9672, 0.8213, 0.6711], ["O", 0.493, 0.3959, 0.6895], ["O", 0.2029, 0.9849, 0.9134], ["O", 0.6297, 0.3236, 0.6404], ["O", 0.6417, 0.867, 0.9627], ["O", 0.307, 0.6537, 0.9604], ["Ta", 0.6072, 0.3251, 0.8831], ["O", 0.2232, 0.2959, 0.7017], ["O", 0.2863, 0.4549, 0.9217], ["O", 0.9409, 0.9601, 0.6452]]}, "structure_after_r2scan": {"lattice_angstrom": [[9.567, 5.524, 0.0], [-9.567, 5.524, 0.0], [0.0, 0.0, 46.477]], "sites_fractional": [["Ga", 0.0029, 0.5017, 0.6063], ["Ga", 0.1629, 0.8327, 0.6037], ["Ga", 0.9942, 0.9958, 0.6048], ["Ga", 0.1718, 0.3345, 0.6056], ["Ga", 0.3348, 0.666, 0.6017], ["Ga", 0.3287, 0.162, 0.6041], ["Ga", 0.4978, 0.4971, 0.6028], ["Ga", 0.6633, 0.8293, 0.6001], ["Ga", 0.4941, 0.9951, 0.6021], ["Ga", 0.661, 0.3277, 0.6013], ["Ga", 0.8283, 0.6602, 0.6055], ["Ga", 0.8321, 0.1633, 0.6049], ["N", 0.1661, 0.6673, 0.5901], ["N", 0.3281, 0.9966, 0.5887], ["N", 0.1611, 0.162, 0.591], ["N", 0.3345, 0.5001, 0.5888], ["N", 0.4985, 0.8323, 0.5883], ["N", 0.4937, 0.3283, 0.5891], ["N", 0.6673, 0.6628, 0.5894], ["N", 0.8324, 0.9989, 0.5892], ["N", 0.6652, 0.162, 0.5902], ["N", 0.8337, 0.4974, 0.5911], ["N", 0.9931, 0.8281, 0.5909], ["N", 0.0006, 0.333, 0.5923], ["Ga", 0.1663, 0.6669, 0.5481], ["Ga", 0.3323, 0.9997, 0.5475], ["Ga", 0.1659, 0.1661, 0.5487], ["Ga", 0.3334, 0.4996, 0.5476], ["Ga", 0.4994, 0.8332, 0.547], ["Ga", 0.4982, 0.3323, 0.5476], ["Ga", 0.6673, 0.6656, 0.5476], ["Ga", 0.8343, 0.0008, 0.5477], ["Ga", 0.6669, 0.1656, 0.5479], ["Ga", 0.8346, 0.5006, 0.5485], ["Ga", 0.9988, 0.8327, 0.5485], ["Ga", 0.0007, 0.3337, 0.5492], ["N", 0.0, 0.5, 0.534], ["N", 0.1667, 0.8333, 0.534], ["N", 0.0, 0.0, 0.534], ["N", 0.1667, 0.3333, 0.534], ["N", 0.3333, 0.6667, 0.534], ["N", 0.3333, 0.1667, 0.534], ["N", 0.5, 0.5, 0.534], ["N", 0.6667, 0.8333, 0.534], ["N", 0.5, 0.0, 0.534], ["N", 0.6667, 0.3333, 0.534], ["N", 0.8333, 0.6667, 0.534], ["N", 0.8333, 0.1667, 0.534], ["Ga", 0.0, 0.5, 0.4919], ["Ga", 0.1667, 0.8333, 0.4919], ["Ga", 0.0, 0.0, 0.4919], ["Ga", 0.1667, 0.3333, 0.4919], ["Ga", 0.3333, 0.6667, 0.4919], ["Ga", 0.3333, 0.1667, 0.4919], ["Ga", 0.5, 0.5, 0.4919], ["Ga", 0.6667, 0.8333, 0.4919], ["Ga", 0.5, 0.0, 0.4919], ["Ga", 0.6667, 0.3333, 0.4919], ["Ga", 0.8333, 0.6667, 0.4919], ["Ga", 0.8333, 0.1667, 0.4919], ["N", 0.1667, 0.6667, 0.4782], ["N", 0.3333, 1.0, 0.4782], ["N", 0.1667, 0.1667, 0.4782], ["N", 0.3333, 0.5, 0.4782], ["N", 0.5, 0.8333, 0.4782], ["N", 0.5, 0.3333, 0.4782], ["N", 0.6667, 0.6667, 0.4782], ["N", 0.8333, 1.0, 0.4782], ["N", 0.6667, 0.1667, 0.4782], ["N", 0.8333, 0.5, 0.4782], ["N", 0.0, 0.8333, 0.4782], ["N", 1.0, 0.3333, 0.4782], ["Ga", 0.1667, 0.6667, 0.436], ["Ga", 0.3333, 1.0, 0.436], ["Ga", 0.1667, 0.1667, 0.436], ["Ga", 0.3333, 0.5, 0.436], ["Ga", 0.5, 0.8333, 0.436], ["Ga", 0.5, 0.3333, 0.436], ["Ga", 0.6667, 0.6667, 0.436], ["Ga", 0.8333, 1.0, 0.436], ["Ga", 0.6667, 0.1667, 0.436], ["Ga", 0.8333, 0.5, 0.436], ["Ga", 0.0, 0.8333, 0.436], ["Ga", 1.0, 0.3333, 0.436], ["N", 0.0, 0.5, 0.4223], ["N", 0.1667, 0.8333, 0.4223], ["N", 0.0, 0.0, 0.4223], ["N", 0.1667, 0.3333, 0.4223], ["N", 0.3333, 0.6667, 0.4223], ["N", 0.3333, 0.1667, 0.4223], ["N", 0.5, 0.5, 0.4223], ["N", 0.6667, 0.8333, 0.4223], ["N", 0.5, 0.0, 0.4223], ["N", 0.6667, 0.3333, 0.4223], ["N", 0.8333, 0.6667, 0.4223], ["N", 0.8333, 0.1667, 0.4223], ["Ga", 0.0, 0.5, 0.3802], ["Ga", 0.1667, 0.8333, 0.3802], ["Ga", 0.0, 0.0, 0.3802], ["Ga", 0.1667, 0.3333, 0.3802], ["Ga", 0.3333, 0.6667, 0.3802], ["Ga", 0.3333, 0.1667, 0.3802], ["Ga", 0.5, 0.5, 0.3802], ["Ga", 0.6667, 0.8333, 0.3802], ["Ga", 0.5, 0.0, 0.3802], ["Ga", 0.6667, 0.3333, 0.3802], ["Ga", 0.8333, 0.6667, 0.3802], ["Ga", 0.8333, 0.1667, 0.3802], ["N", 0.1667, 0.6667, 0.3664], ["N", 0.3333, 1.0, 0.3664], ["N", 0.1667, 0.1667, 0.3664], ["N", 0.3333, 0.5, 0.3664], ["N", 0.5, 0.8333, 0.3664], ["N", 0.5, 0.3333, 0.3664], ["N", 0.6667, 0.6667, 0.3664], ["N", 0.8333, 1.0, 0.3664], ["N", 0.6667, 0.1667, 0.3664], ["N", 0.8333, 0.5, 0.3664], ["N", 0.0, 0.8333, 0.3664], ["N", 1.0, 0.3333, 0.3664], ["H", 0.3333, 1.0, 0.3444], ["H", 0.1667, 0.1667, 0.3444], ["H", 0.3333, 0.5, 0.3444], ["H", 0.5, 0.8333, 0.3444], ["H", 0.6667, 0.6667, 0.3444], ["H", 0.6667, 0.1667, 0.3444], ["H", 0.8333, 0.5, 0.3444], ["H", 0.0, 0.8333, 0.3444], ["H", 1.0, 0.3333, 0.3444], ["Ga", 0.0038, 0.5013, 0.0], ["Ga", 0.1674, 0.8378, 0.9989], ["Ga", 0.0055, 0.0048, 0.0018], ["Ga", 0.1668, 0.3328, 0.0015], ["Ga", 0.3326, 0.6674, 0.9992], ["Ga", 0.337, 0.1674, 0.9998], ["Ga", 0.5034, 0.5066, 0.9987], ["Ga", 0.6667, 0.8373, 0.0001], ["Ga", 0.4992, 0.9977, 0.0002], ["Ga", 0.6679, 0.3368, 0.0057], ["Ga", 0.8393, 0.6801, 0.9972], ["Ga", 0.8367, 0.1673, 0.0005], ["N", 0.1674, 0.6711, 0.0134], ["N", 0.3357, 0.0011, 0.0142], ["N", 0.1739, 0.1704, 0.0146], ["N", 0.3347, 0.5012, 0.0134], ["N", 0.498, 0.8326, 0.0144], ["N", 0.5019, 0.3384, 0.0137], ["N", 0.671, 0.6716, 0.0129], ["N", 0.8358, 0.0016, 0.0144], ["N", 0.6684, 0.1684, 0.013], ["N", 0.8359, 0.5072, 0.0117], ["N", 0.0033, 0.8375, 0.0145], ["N", 0.9995, 0.3338, 0.0149], ["Ga", 0.1677, 0.6683, 0.0553], ["Ga", 0.3329, 0.9994, 0.0556], ["Ga", 0.1678, 0.1672, 0.0562], ["Ga", 0.3337, 0.5006, 0.0554], ["Ga", 0.4992, 0.8325, 0.0558], ["Ga", 0.4983, 0.3341, 0.0561], ["Ga", 0.6678, 0.6676, 0.055], ["Ga", 0.8335, 0.9996, 0.056], ["Ga", 0.6667, 0.1652, 0.0562], ["Ga", 0.8357, 0.5034, 0.0556], ["Ga", 0.0007, 0.8337, 0.0558], ["Ga", 0.0, 0.3333, 0.0562], ["N", 0.0, 0.5, 0.0697], ["N", 0.1667, 0.8333, 0.0697], ["N", 0.0, 0.0, 0.0697], ["N", 0.1667, 0.3333, 0.0697], ["N", 0.3333, 0.6667, 0.0697], ["N", 0.3333, 0.1667, 0.0697], ["N", 0.5, 0.5, 0.0697], ["N", 0.6667, 0.8333, 0.0697], ["N", 0.5, 0.0, 0.0697], ["N", 0.6667, 0.3333, 0.0697], ["N", 0.8333, 0.6667, 0.0697], ["N", 0.8333, 0.1667, 0.0697], ["Ga", 0.0, 0.5, 0.1118], ["Ga", 0.1667, 0.8333, 0.1118], ["Ga", 0.0, 0.0, 0.1118], ["Ga", 0.1667, 0.3333, 0.1118], ["Ga", 0.3333, 0.6667, 0.1118], ["Ga", 0.3333, 0.1667, 0.1118], ["Ga", 0.5, 0.5, 0.1118], ["Ga", 0.6667, 0.8333, 0.1118], ["Ga", 0.5, 0.0, 0.1118], ["Ga", 0.6667, 0.3333, 0.1118], ["Ga", 0.8333, 0.6667, 0.1118], ["Ga", 0.8333, 0.1667, 0.1118], ["N", 0.1667, 0.6667, 0.1255], ["N", 0.3333, 1.0, 0.1255], ["N", 0.1667, 0.1667, 0.1255], ["N", 0.3333, 0.5, 0.1255], ["N", 0.5, 0.8333, 0.1255], ["N", 0.5, 0.3333, 0.1255], ["N", 0.6667, 0.6667, 0.1255], ["N", 0.8333, 1.0, 0.1255], ["N", 0.6667, 0.1667, 0.1255], ["N", 0.8333, 0.5, 0.1255], ["N", 0.0, 0.8333, 0.1255], ["N", 1.0, 0.3333, 0.1255], ["Ga", 0.1667, 0.6667, 0.1676], ["Ga", 0.3333, 1.0, 0.1676], ["Ga", 0.1667, 0.1667, 0.1676], ["Ga", 0.3333, 0.5, 0.1676], ["Ga", 0.5, 0.8333, 0.1676], ["Ga", 0.5, 0.3333, 0.1676], ["Ga", 0.6667, 0.6667, 0.1676], ["Ga", 0.8333, 1.0, 0.1676], ["Ga", 0.6667, 0.1667, 0.1676], ["Ga", 0.8333, 0.5, 0.1676], ["Ga", 0.0, 0.8333, 0.1676], ["Ga", 1.0, 0.3333, 0.1676], ["N", 0.0, 0.5, 0.1814], ["N", 0.1667, 0.8333, 0.1814], ["N", 0.0, 0.0, 0.1814], ["N", 0.1667, 0.3333, 0.1814], ["N", 0.3333, 0.6667, 0.1814], ["N", 0.3333, 0.1667, 0.1814], ["N", 0.5, 0.5, 0.1814], ["N", 0.6667, 0.8333, 0.1814], ["N", 0.5, 0.0, 0.1814], ["N", 0.6667, 0.3333, 0.1814], ["N", 0.8333, 0.6667, 0.1814], ["N", 0.8333, 0.1667, 0.1814], ["Ga", 0.0, 0.5, 0.2235], ["Ga", 0.1667, 0.8333, 0.2235], ["Ga", 0.0, 0.0, 0.2235], ["Ga", 0.1667, 0.3333, 0.2235], ["Ga", 0.3333, 0.6667, 0.2235], ["Ga", 0.3333, 0.1667, 0.2235], ["Ga", 0.5, 0.5, 0.2235], ["Ga", 0.6667, 0.8333, 0.2235], ["Ga", 0.5, 0.0, 0.2235], ["Ga", 0.6667, 0.3333, 0.2235], ["Ga", 0.8333, 0.6667, 0.2235], ["Ga", 0.8333, 0.1667, 0.2235], ["N", 0.1667, 0.6667, 0.2373], ["N", 0.3333, 1.0, 0.2373], ["N", 0.1667, 0.1667, 0.2373], ["N", 0.3333, 0.5, 0.2373], ["N", 0.5, 0.8333, 0.2373], ["N", 0.5, 0.3333, 0.2373], ["N", 0.6667, 0.6667, 0.2373], ["N", 0.8333, 1.0, 0.2373], ["N", 0.6667, 0.1667, 0.2373], ["N", 0.8333, 0.5, 0.2373], ["N", 0.0, 0.8333, 0.2373], ["N", 1.0, 0.3333, 0.2373], ["H", 0.3333, 1.0, 0.2592], ["H", 0.1667, 0.1667, 0.2592], ["H", 0.3333, 0.5, 0.2592], ["H", 0.5, 0.8333, 0.2592], ["H", 0.6667, 0.6667, 0.2592], ["H", 0.6667, 0.1667, 0.2592], ["H", 0.8333, 0.5, 0.2592], ["H", 0.0, 0.8333, 0.2592], ["H", 1.0, 0.3333, 0.2592], ["O", 0.6575, 0.9358, 0.6938], ["Ta", 0.5546, 0.8793, 0.9306], ["O", 0.346, 0.8034, 0.8563], ["O", 0.4861, 0.1166, 0.69], ["O", 0.3804, 0.8735, 0.9149], ["Ta", 0.4051, 0.8541, 0.7542], ["O", 0.983, 0.7224, 0.7085], ["O", 0.7921, 0.3541, 0.8938], ["Zr", 0.8224, 0.9881, 0.8728], ["O", 0.8654, 0.561, 0.7601], ["O", 0.0276, 0.6509, 0.8624], ["O", 0.1415, 0.8362, 0.644], ["Zr", 0.3603, 0.4542, 0.674], ["O", 0.6967, 0.9196, 0.7502], ["Ta", 0.2434, 0.1343, 0.8492], ["O", 0.6981, 0.9974, 0.9069], ["O", 0.8979, 0.7541, 0.8234], ["Ta", 0.0164, 0.7234, 0.7474], ["Ta", 0.0188, 0.8791, 0.9352], ["O", 0.6807, 0.4325, 0.8], ["O", 0.2291, 0.3583, 0.6424], ["O", 0.5271, 0.5022, 0.6418], ["O", 0.2016, 0.9508, 0.8575], ["Ta", 0.1546, 0.1242, 0.7183], ["O", 0.1756, 0.4821, 0.862], ["O", 0.2736, 0.8157, 0.6872], ["Ta", 0.754, 0.3163, 0.8139], ["O", 0.9582, 0.0151, 0.913], ["O", 0.1566, 0.9944, 0.6917], ["O", 0.4468, 0.8595, 0.794], ["O", 0.8415, 0.1493, 0.961], ["Ta", 0.3387, 0.9957, 0.6656], ["O", 0.7815, 0.1949, 0.7265], ["Ta", 0.3765, 0.0383, 0.9345], ["O", 0.1352, 0.3113, 0.9624], ["O", 0.4538, 0.7411, 0.7352], ["Zr", 0.8441, 0.1032, 0.7582], ["O", 0.8883, 0.0054, 0.7926], ["O", 0.6483, 0.2247, 0.8452], ["O", 0.4672, 0.5227, 0.8766], ["Ta", 0.1634, 0.5093, 0.9369], ["O", 0.0384, 0.5383, 0.6453], ["Ta", 0.2045, 0.6417, 0.6671], ["O", 0.925, 0.4181, 0.8303], ["Zr", 0.1962, 0.7993, 0.8839], ["O", 0.3183, 0.1245, 0.6426], ["O", 0.4298, 0.2229, 0.8599], ["O", 0.8211, 0.1264, 0.644], ["Ta", 0.9931, 0.9395, 0.8078], ["O", 0.3729, 0.1634, 0.9616], ["O", 0.0206, 0.4911, 0.9617], ["O", 0.2123, 0.2557, 0.8725], ["O", 0.2687, 0.1461, 0.7505], ["O", 0.4128, 0.612, 0.8269], ["O", 0.8809, 0.7424, 0.9593], ["Ta", 0.7765, 0.9596, 0.663], ["O", 0.7352, 0.3841, 0.6937], ["O", 0.6839, 0.6526, 0.7427], ["Ta", 0.278, 0.2685, 0.7814], ["O", 0.5261, 0.6409, 0.6928], ["O", 0.8199, 0.6403, 0.648], ["O", 0.5342, 0.7145, 0.9151], ["O", 0.9042, 0.1905, 0.8637], ["O", 0.9783, 0.0843, 0.7289], ["Ta", 0.6483, 0.4876, 0.7633], ["Ta", 0.9876, 0.1695, 0.939], ["O", 0.7192, 0.5034, 0.8607], ["O", 0.1467, 0.6131, 0.9085], ["O", 0.0081, 0.0194, 0.8452], ["O", 0.5196, 0.5211, 0.96], ["O", 0.8195, 0.8394, 0.692], ["O", 0.0299, 0.0331, 0.9624], ["O", 0.4932, 0.9886, 0.9605], ["Ta", 0.6358, 0.2196, 0.7162], ["O", 0.7708, 0.1996, 0.7875], ["Ta", 0.4695, 0.7988, 0.8311], ["O", 0.4554, 0.4269, 0.7709], ["Ta", 0.4846, 0.5243, 0.9203], ["O", 0.0166, 0.8655, 0.7682], ["O", 0.4961, 0.0328, 0.7414], ["Ta", 0.6395, 0.777, 0.718], ["O", 0.9744, 0.7624, 0.9024], ["O", 0.341, 0.6639, 0.6415], ["O", 0.0211, 0.3226, 0.9149], ["O", 0.2031, 0.7596, 0.7531], ["Ta", 0.3146, 0.4441, 0.8537], ["Ta", 0.8691, 0.6823, 0.8624], ["O", 0.6531, 0.8249, 0.6394], ["O", 0.449, 0.9653, 0.6404], ["Ta", 0.653, 0.4561, 0.665], ["O", 0.7911, 0.7904, 0.8745], ["O", 0.6025, 0.3234, 0.7445], ["O", 0.1668, 0.8713, 0.9598], ["O", 0.1972, 0.0817, 0.8057], ["O", 0.1351, 0.2886, 0.7719], ["O", 0.5742, 0.4198, 0.9099], ["O", 0.3126, 0.3232, 0.8223], ["O", 0.2269, 0.5273, 0.6913], ["O", 0.6485, 0.9032, 0.8455], ["O", 0.5135, 0.1586, 0.9096], ["Zr", 0.9677, 0.3841, 0.8722], ["Zr", 0.9773, 0.8183, 0.6709], ["O", 0.5, 0.3889, 0.6892], ["O", 0.2081, 0.9787, 0.9129], ["O", 0.6392, 0.3226, 0.6403], ["O", 0.6486, 0.8616, 0.9623], ["O", 0.3145, 0.6481, 0.96], ["Ta", 0.6153, 0.3163, 0.8823], ["O", 0.2332, 0.291, 0.7014], ["O", 0.2947, 0.4465, 0.9214], ["O", 0.9512, 0.9594, 0.6448]]}, "definitions": "The barrier for holes is the channel's valence edge less the insulator's, and that for electrons is the insulator's conduction edge less the channel's. By our own rule, the glass's valence edge passes over one filled level for every 20 anions, which in oxides usually puts it 0.2 to 0.7 eV under the highest, and with nitrogen can put it further. Its conduction edge passes over up to as many empty levels that are spread over fewer than ten atoms.", "run_times": ["r²SCAN and HSE06 on the channel's crystal (4 atoms): 11 s on 16 vCPUs (Intel Xeon).", "melt, quench and vibrations of the glass with PET-MAD, 6 runs (102 atoms): 1,715 to 2,335 s each on 4 vCPUs (AMD EPYC).", "r²SCAN relaxation of the glass in the DFT code, 6 runs (102 atoms): 155 to 706 s each on 16 vCPUs (AMD EPYC, Intel Xeon).", "levels of the glass in the DFT code, once with HSE06 and twice with dielectric-dependent PBE0, 6 runs (102 atoms): 249 to 494 s each on 16 vCPUs (AMD EPYC, Intel Xeon).", "melt and quench of the insulator on the channel with PET-MAD, 10 runs (279 atoms): 646 to 1,707 s each on 16 vCPUs (AMD EPYC, Intel Xeon).", "r²SCAN relaxation of the stack in the DFT code, 10 runs (369 atoms): 388 to 2,560 s each on 16 vCPUs (AMD EPYC, Intel Xeon)."]}